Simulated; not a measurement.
{"formula": "Tc(SO4)2", "space_group": "C2/c", "property": "electric field gradients and quadrupole couplings", "method": {"name": "r²SCAN+rVV10", "program": "dft", "known_error": "In our tests on 74 crystals, none a known magnet or with a U, 83 quadrupole couplings lay typically 10% from the measured ones, but small ones can be far off, and in four salts with nearly degenerate d orbitals Fe's Mössbauer splittings were mostly 1.6 to 3 times too large."}, "notes": ["The gradients are for atoms at rest. Vzz is the tensor's principal value of largest size. A coupling is the size of eQVzz/h, for the isotope's tabulated quadrupole moment Q (Stone, IAEA, INDC(NDS)-0833, 2021). A site's number counts its element's sites in the structure's order.", "The gradients are those of the magnetic state, whose order, uneven filling of the orbitals or slight distortion can give a site a gradient or an asymmetry that the structure's symmetry forbids. Where it makes a site's atoms differ, the largest is given. An NQR line leaves out the hyperfine field of that order, which would split it.", "The remaining notes are on the crystal's structure and ground state.", "Without a U, the gap in r²SCAN+rVV10 of a compound with moments on an open d shell can be several times too narrow.", "r²SCAN+rVV10 can choose the wrong magnetic order, or give one to a crystal that really has none."], "values": {"sites": {"Tc": {"Vzz_1e21_V_per_m2": 4.46, "asymmetry": 0.25, "isotope": "99Tc", "quadrupole_coupling_size_MHz": 13.9, "highest_NQR_line_MHz": 2.31}, "S": {"Vzz_1e21_V_per_m2": -5.3, "asymmetry": 0.14, "isotope": "33S", "quadrupole_coupling_size_MHz": 8.89, "highest_NQR_line_MHz": 4.46}, "O1": {"Vzz_1e21_V_per_m2": 12.1, "asymmetry": 0.75, "Vzz_axis": "at 18° to its shortest bond (to S)", "isotope": "17O", "quadrupole_coupling_size_MHz": 7.5, "highest_NQR_line_MHz": 2.07}, "O2": {"Vzz_1e21_V_per_m2": 14.3, "asymmetry": 0.11, "Vzz_axis": "towards a neighbouring S", "isotope": "17O", "quadrupole_coupling_size_MHz": 8.84, "highest_NQR_line_MHz": 2.64}, "O3": {"Vzz_1e21_V_per_m2": 12.1, "asymmetry": 0.65, "Vzz_axis": "at 17° to its shortest bond (to S)", "isotope": "17O", "quadrupole_coupling_size_MHz": 7.5, "highest_NQR_line_MHz": 2.1}, "O4": {"Vzz_1e21_V_per_m2": 11.5, "asymmetry": 0.25, "Vzz_axis": "towards a neighbouring S", "isotope": "17O", "quadrupole_coupling_size_MHz": 7.13, "highest_NQR_line_MHz": 2.11}}}, "structure": {"cell": {"a": 12.395, "b": 6.67, "c": 9.207, "beta": 129.46}, "sites": [["Tc", "4e", 0, 0.0154, 0.25], ["S", "8f", 0.0919, 0.2481, 0.5431], ["O", "8f", 0.0529, 0.2298, 0.1511], ["O", "8f", 0.0792, 0.2042, 0.6907], ["O", "8f", 0.1618, 0.0707, 0.526], ["O", "8f", 0.1573, 0.4355, 0.5754]], "relaxed_in": "r²SCAN+rVV10", "starting_structure": "a calculated one from the Alexandria database"}, "ground_state": {"method": "r²SCAN+rVV10", "program": "dft", "energy_above_hull_meV_per_atom": 11, "magnetic_order": "antiferromagnetic"}, "notes_on_the_results": {"notes": ["By Löwdin's projections, O1's p orbital along the axis of Vzz holds 1.44 electrons, and the two across it 1.72 each on average; O2's p orbital along the axis of Vzz holds 1.43 electrons, and the two across it 1.76 each on average; O3's p orbital along the axis of Vzz holds 1.44 electrons, and the two across it 1.72 each on average. These counts move charge from anions to cations, so they compare only between sites with like neighbours, and to about 0.03 electron. In our tests such counts followed large changes of a gradient, but not always those of about 10%."]}, "run_times": {"this_property": ["r²SCAN+rVV10 single point with electric field gradients (22 atoms, 144 k-points, spin-polarised): 70 s on 16 vCPUs (Intel Xeon).", "r²SCAN+rVV10 single point (22 atoms, 144 k-points, spin-polarised): 1.7 min on 16 vCPUs (Intel Xeon).", "Together these used 45 vCPU-minutes."]}}